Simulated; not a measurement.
{"fragment": "AlBr", "formula": "AlBr", "face": "γ-TiAl(110)", "about": "Part of a network of reactions for the thermal atomic layer deposition of TiAl on itself. The slab was cut from the crystal at rev-vdW-DF2's lattice (a = 2.808, c = 4.064 Å), and is 8.4 Å thick, with its lowest 57% of atoms held and Al outermost. Its indices are those of the usual four-atom cell, whose a is √2 times that one. In rev-vdW-DF2 it had the lowest surface energy, by only 1 to 3%, of 8 endings of 5 low-index faces that aren't polar, each in its smallest cell, at chemical potentials midway between those of the film's equilibria with its two neighbouring solids. In rev-vdW-DF2's tests of this slab with Cl, CO and an adatom, a finer k-mesh than the energies' moved an energy of adsorption by up to 0.02 eV (1.3%), a wider cell (where the site was the same) by 0.02 eV (1.4%), and more held layers by 0.09 eV (6.0%), where the percentages are of those energies' mean size. The film is taken to be this form of the crystal, though it may grow in another, or be amorphous. The clean slab has no moment in rev-vdW-DF2, but r²SCAN+rVV10 has a magnetic state that is 5 meV an atom lower, which isn't used.", "method": "Plane-wave PAW DFT. rev-vdW-DF2 made the structures and vibrations, from starts that learned potentials proposed, and r²SCAN+rVV10, optB88-vdW and RPBE are single points on those structures. optB88-vdW is close kin to rev-vdW-DF2, so their agreement shows little, and RPBE has no dispersion, so it binds large fragments too weakly. A star marks what is adsorbed. Each fragment is alone in its cell on a clean face, where a film that grows is crowded and rough. Energies are electronic, with no zero-point energy unless they say so. The slab is Al48Ti36, with its lowest 48 atoms held, in a cell of 1.37 nm² by 27.5 Å, with a dipole correction. Its k-mesh is 2×2 shifted for structures and 3×3 for energies, which are extrapolated from a Gaussian smearing of 0.2 eV. Each energy had a search for lower electronic states. rev-vdW-DF2's also tested for a magnet, and the other methods have spin only where it found one. Free molecules and solids were relaxed in rev-vdW-DF2 too, in cells and meshes of their own, and each method has one cutoff for them and the slab. Atoms count as bonded within 1.22 times the sum of their covalent radii plus 0.1 Å, and hollows of different stacking aren't told apart. Wavenumbers are with the slab held still, so by the reduced mass the stretch of a bond to one of its atoms is too low, by up to about half where that atom is much the lighter.", "search": "The learned potential PET-MAD relaxed 40 starts, which were made by docking it at random sites. It then tried 16 changes to the lowest. Another learned potential relaxed 48 more starts. DFT relaxed 2 of the proposed structures.", "known_errors": ["Against 9 binding energies of H, O and small molecules on Ru, Rh and Ir, derived from measurements, the mean absolute error was 0.33 eV (29% of the mean size) in rev-vdW-DF2, 0.49 (43%) in r²SCAN+rVV10, 0.33 (29%) in optB88-vdW and 0.29 (25%) in RPBE. In rev-vdW-DF2, all of them were too strong. RPBE's error is mostly that of NH₃ and two alkanes, which it binds too weakly or not at all. In rev-vdW-DF2, 7 differences between them of over 0.2 eV (0.61 on average) were 25% off, and 100% had the right sign. So rev-vdW-DF2 missed our pass mark (0.2 eV and 25%, with differences under 50% off and 85% right in sign). Trends between faces are barely tested. No measured case had a halogen, a precursor or a large ligand, or was on Mo or a compound.", "In all 26 whole reactions that were checked against tabulated enthalpies (of metal halides, carbonyls and RuO₄), all four methods put the way from the gaseous precursor to the film too far uphill, by a mean 1.6 to 1.9 eV a molecule (47% to 57% of the mean size). Their spread doesn't show this error, and how it's shared among the steps is unknown.", "A random 75 early fragments were searched again, about three times as hard and from another seed. In rev-vdW-DF2 that found a state over 0.1 eV lower (3% of a mean formation energy) in 6 of them, by at most 0.8 eV. The larger ones among them had had about 50 to 65 starts on PET-MAD, where later ones have 112."], "adsorption_energy_eV": {"reaction": "AlBr(g) → AlBr*", "rev-vdW-DF2": -2.37, "r²SCAN+rVV10": -2.86, "optB88-vdW": -2.29, "RPBE": -2.05, "range": "0.81 eV, 34% of their mean size (0.57 eV without RPBE)", "signs": "agree"}, "formation_energy_eV": {"reaction": "Al(solid) + HBr(g) → AlBr* + 0.5 H2(g)", "rev-vdW-DF2": -1.99, "r²SCAN+rVV10": -2.12, "optB88-vdW": -2.1, "RPBE": -1.73, "range": "0.39 eV, 20% of their mean size (0.13 eV without RPBE)", "signs": "agree"}, "desorption": {"about": "Whole, by detailed balance with an ideal gas, assuming that every collision sticks with no barrier, on 15 sites a nm². It may react sooner. The adsorbate's atoms vibrate harmonically on a rigid slab, with imaginary modes and those under 50 cm⁻¹ raised to that, which understates the entropy of what is loosely bound.", "°C": [200, 300, 400], "rev-vdW-DF2_zero_point_change_on_adsorbing_eV": 0.04, "free_energy_of_adsorption_at_10_Pa_eV": {"rev-vdW-DF2": [-1.17, -0.93, -0.7], "r²SCAN+rVV10": [-1.66, -1.42, -1.19], "optB88-vdW": [-1.09, -0.85, -0.62], "RPBE": [-0.85, -0.61, -0.37]}, "log10_rate_constant_per_s": {"rev-vdW-DF2": [-8.6, -4.3, -1.4], "r²SCAN+rVV10": [-13.8, -8.7, -5.1], "optB88-vdW": [-7.8, -3.7, -0.8], "RPBE": [-5.1, -1.5, 1.0], "range": [8.7, 7.2, 6.1], "range_without_RPBE": [6.0, 5.0, 4.3]}}, "in_rev-vdW-DF2": {"bonded": "Al to 4 Al and 1 Ti", "bonds_to_the_slab_Å": {"Al1–Ti(s)": [2.54], "Al1–Al(s)": [2.83, 2.83, 2.83, 2.83]}, "own_bonds_Å": {"Al1–Br2": 2.28}, "bader_charge_e": -0.35, "bader_charges_e": {"Al1": 0.43, "Br2": -0.77}, "work_function_eV": {"clean": 4.29, "with_it": 4.58}, "d_band_centre_of_the_bonded_atoms_when_clean_eV": 1.13, "largest_move_of_a_slab_atom_Å": 0.13, "wavenumbers_cm-1": "23 28 101 120 190 448", "structure_Å": "Al1 0.00 0.00 1.17; Br2 0.00 0.00 3.45; Ti(s) 0.00 0.00 -1.37; Al(s) 2.17 -1.39 -0.01; Al(s) -2.16 -1.40 -0.02; Al(s) 2.16 1.40 -0.02; Al(s) -2.16 1.40 -0.01"}, "run_times": ["a search for a fragment's poses with the learned potential PET-MAD (86 atoms): 250 s on 16 vCPUs (Intel Xeon).", "relaxations with a learned potential, and not DFT (86 atoms): 6 s on one shared H100.", "rev-vdW-DF2 relaxation of a slab, 3 runs (84 to 86 atoms): 24 to 161 s each on 16 vCPUs (AMD EPYC).", "rev-vdW-DF2 single point on a slab, with a search for lower electronic states, 3 runs (84 to 86 atoms): 22 to 315 s each on 16 vCPUs (AMD EPYC).", "r²SCAN+rVV10 single point on a slab, with a search for lower electronic states, 2 runs (84 to 86 atoms): 110 to 122 s each on 16 vCPUs (AMD EPYC).", "optB88-vdW single point on a slab, with a search for lower electronic states, 2 runs (84 to 86 atoms): 37 to 71 s each on 16 vCPUs (AMD EPYC).", "RPBE single point on a slab, with a search for lower electronic states, 2 runs (84 to 86 atoms): 27 to 99 s each on 16 vCPUs (AMD EPYC).", "rev-vdW-DF2 force constants of an adsorbate by finite differences in the DFT code (86 atoms): 139 s on 16 vCPUs (AMD EPYC)."]}